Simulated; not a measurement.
{"formula": "Ti2Ni3In2", "space_group": "R-3m", "property": "electric field gradients and quadrupole couplings", "method": {"name": "r²SCAN", "program": "our DFT code", "known_error": "In our tests on 74 crystals, none a known magnet or with a U, 83 quadrupole couplings lay typically 10% from the measured ones, but small ones can be far off, and in four salts with nearly degenerate d orbitals Fe's Mössbauer splittings were mostly 1.6 to 3 times too large."}, "notes": ["The gradients are for atoms at rest. Vzz is the tensor's principal value of largest size. A coupling is the size of eQVzz/h, for the isotope's tabulated quadrupole moment Q (Stone, IAEA, INDC(NDS)-0833, 2021). A site's number counts its element's sites in the structure's order.", "Spin–orbit coupling is left out, which can move the gradients at and beside In. In our tests it moved some heavy elements' by next to nothing, and Bi's in Bi₂Se₃ by over half.", "The gradients are those of the magnetic state, whose order, uneven filling of the orbitals or slight distortion can give a site a gradient or an asymmetry that the structure's symmetry forbids. Where it makes a site's atoms differ, the largest is given. An NQR line leaves out the hyperfine field of that order, which would split it.", "The remaining notes are on the crystal's structure and ground state.", "r²SCAN can give a metal moments that are too large, or that the real one lacks, and can choose the wrong order."], "caution": "Some of these results are doubtful; see the notes after them.", "values": {"sites": {"Ti": {"Vzz_1e21_V_per_m2": 4.17, "asymmetry": 0.0, "isotope": "49Ti", "quadrupole_coupling_size_MHz": 24.9, "highest_NQR_line_MHz": 5.34}, "Ni1": {"Vzz_1e21_V_per_m2": 1.48, "asymmetry": 0.0, "isotope": "61Ni", "quadrupole_coupling_size_MHz": 5.81, "highest_NQR_line_MHz": 2.91}, "Ni2": {"Vzz_1e21_V_per_m2": 1.67, "asymmetry": 0.0, "isotope": "61Ni", "quadrupole_coupling_size_MHz": 6.53, "highest_NQR_line_MHz": 3.26}, "In": {"Vzz_1e21_V_per_m2": -2.46, "asymmetry": 0.0, "Vzz_axis": "along c (towards a neighbouring Ni)", "isotope": "115In", "quadrupole_coupling_size_MHz": 45.8, "highest_NQR_line_MHz": 7.64}}}, "structure": {"cell": {"a": 4.263, "c": 20.914}, "sites": [["Ti", "6c", 0, 0, 0.3781], ["Ni", "3a", 0, 0, 0], ["Ni", "6c", 0, 0, 0.2635], ["In", "6c", 0, 0, 0.1287]], "relaxed_in": "r²SCAN", "starting_structure": "a calculated one from the Alexandria database"}, "ground_state": {"method": "r²SCAN", "program": "our DFT code", "energy_above_hull_meV_per_atom": 71, "magnetic_order": "antiferromagnetic"}, "notes_on_the_results": {"notes": ["By Löwdin's projections, In's p orbital along the axis of Vzz holds 0.89 electrons, and the two across it 0.82 each on average. These counts move charge from anions to cations, so they compare only between sites with like neighbours, and to about 0.03 electron. In our tests an imbalance of under 0.2 electron followed the gradient poorly.", "The gradient at Ni1 and Ni2 is less sure than the known error says. In our repeats of gradients over 0.3 × 10²¹ V/m² that passed our other checks, our DFT code's and VASP's sizes differed by over a quarter at 17 of 48 sites of Ni and 12 of 44 of Ir, against 4% of all others.", "At Ti, Ni1 and Ni2, a coarser mesh of k-points may change the gradient by up to a quarter, or by 0.04 × 10²¹ V/m² where it is small."]}, "run_times": {"this_property": ["Our DFT code, r²SCAN single point with electric field gradients, 2 runs (14 atoms, spin-polarised): 24 s (432 k-points) and 69 s (1,024 k-points) on 16 vCPUs (Intel Xeon).", "Our DFT code, r²SCAN single point (14 atoms, 432 k-points, spin-polarised): 46 s on 16 vCPUs (Intel Xeon).", "Together these used 37 vCPU-minutes."]}}